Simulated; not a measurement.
{"series": "Exchange of hydroxide, oxide or water for C₃H₄O₄, to give Ti(IV) with 2 × malonate, at a net charge of q", "what_changes": "the net charge q, by protons", "about": "These values are gathered from the members' own records, and the series may have further members that aren't given here. A pair of members is compared in the methods that have both. The methods disagree on it if two put it in opposite orders, each by more than any stated margin, and it's otherwise too close to tell if one is within that margin. Signs are counted likewise. A percentage is null where the mean size is within the margin. Agreement between methods doesn't show that they're right.", "quantities": [{"quantity": "log₁₀ K of exchange, with 12 outer waters", "methods_and_checks": ["Single points in def2-TZVPD and SMD water, with any CCSD(T) in a local approximation (DLPNO) and near its basis limit, on B3LYP-D4's structures and vibrations of the lowest forms that a learned potential proposed, at 25 °C. Any CCSD(T) has ωB97M-V's outer waters. All methods share their arrangements, which scatter by about 6 kJ/mol a solute, so small differences between members may be chance. We found too few measured constants of this sort to check it. As a rough guide, this is the check of our binding constants. Against 553 binding constants that were measured, or follow from measured constants, ωB97M-V's values with 12 outer waters were 2.5 powers of ten off on average (50% of their mean size), with a mean error of +1.8."], "members": [{"member": "q = 0", "note": "[TiO(C₃H₂O₄)(H₂O)₃] + C₃H₄O₄ ⇌ [Ti(C₃H₃O₄)₂(OH)₂(H₂O)] + H₂O.", "ωB97M-V": 0.3, "PBE0-D3(BJ)": 0.2, "r²SCAN-D4": 1.5}, {"member": "q = −2", "note": "[TiO(C₃H₂O₄)(OH)₂]²⁻ + C₃H₄O₄ ⇌ [Ti(C₃H₂O₄)₂(OH)₂]²⁻ + H₂O.", "ωB97M-V": 10.6, "PBE0-D3(BJ)": 9.7, "r²SCAN-D4": 10.3}], "agreement": {"margin": 0.5, "all methods": {"on_each_member's_sign": {"agree": 1, "disagree": 0, "too_close_to_tell": 1}, "on_each_pair's_order": {"agree": 1, "disagree": 0}}, "PBE0-D3(BJ) against ωB97M-V": {"on_each_member's_sign": {"agree": 1, "disagree": 0, "too_close_to_tell": 1}, "on_each_pair's_order": {"agree": 1, "disagree": 0}, "mean_difference": -0.5, "mean_absolute_difference_as_percent_of_the_mean_size": 9.2, "mean_absolute_difference_in_changes_between_members_as_percent_of_their_mean_size": 7.8}, "r²SCAN-D4 against ωB97M-V": {"on_each_member's_sign": {"agree": 1, "disagree": 0, "too_close_to_tell": 1}, "on_each_pair's_order": {"agree": 1, "disagree": 0}, "mean_difference": 0.45, "mean_absolute_difference_as_percent_of_the_mean_size": 13.8, "mean_absolute_difference_in_changes_between_members_as_percent_of_their_mean_size": 14.6}}}, {"quantity": "log₁₀ K of exchange, with no outer waters", "methods_and_checks": ["Single points in def2-TZVPD and SMD water, with any CCSD(T) in a local approximation (DLPNO) and near its basis limit, on B3LYP-D4's structures and vibrations of the lowest forms that a learned potential proposed, at 25 °C. Each species' form was chosen by ωB97M-V, allowing for outer waters, and so needn't be its lowest without them, or in another method. We found too few measured constants of this sort to check it. As a rough guide, this is the check of our binding constants. Against 553 binding constants that were measured, or follow from measured constants, ωB97M-V's values with no outer waters were 9.3 powers of ten off on average (185% of their mean size), with a mean error of +9.3."], "members": [{"member": "q = 0", "note": "[TiO(C₃H₂O₄)(H₂O)₃] + C₃H₄O₄ ⇌ [Ti(C₃H₃O₄)₂(OH)₂(H₂O)] + H₂O.", "ωB97M-V": 0.5, "PBE0-D3(BJ)": 2.0, "r²SCAN-D4": 3.2, "LC-ωPBE-D3(BJ)": -0.1}, {"member": "q = −2", "note": "[TiO(C₃H₂O₄)(OH)₂]²⁻ + C₃H₄O₄ ⇌ [Ti(C₃H₂O₄)₂(OH)₂]²⁻ + H₂O.", "ωB97M-V": 13.2, "PBE0-D3(BJ)": 13.6, "r²SCAN-D4": 14.8, "LC-ωPBE-D3(BJ)": 12.8}], "agreement": {"margin": 0.5, "all methods": {"on_each_member's_sign": {"agree": 1, "disagree": 0, "too_close_to_tell": 1}, "on_each_pair's_order": {"agree": 1, "disagree": 0}}, "PBE0-D3(BJ) against ωB97M-V": {"on_each_member's_sign": {"agree": 1, "disagree": 0, "too_close_to_tell": 1}, "on_each_pair's_order": {"agree": 1, "disagree": 0}, "mean_difference": 0.95, "mean_absolute_difference_as_percent_of_the_mean_size": 13.9, "mean_absolute_difference_in_changes_between_members_as_percent_of_their_mean_size": 8.7}, "r²SCAN-D4 against ωB97M-V": {"on_each_member's_sign": {"agree": 1, "disagree": 0, "too_close_to_tell": 1}, "on_each_pair's_order": {"agree": 1, "disagree": 0}, "mean_difference": 2.15, "mean_absolute_difference_as_percent_of_the_mean_size": 31.4, "mean_absolute_difference_in_changes_between_members_as_percent_of_their_mean_size": 8.7}, "LC-ωPBE-D3(BJ) against ωB97M-V": {"on_each_member's_sign": {"agree": 1, "disagree": 0, "too_close_to_tell": 1}, "on_each_pair's_order": {"agree": 1, "disagree": 0}, "mean_difference": -0.5, "mean_absolute_difference_as_percent_of_the_mean_size": 7.3, "mean_absolute_difference_in_changes_between_members_as_percent_of_their_mean_size": 1.6}}}, {"quantity": "the product's shortest bond from the centre to that ligand, in Å", "methods_and_checks": ["B3LYP-D4 in C-PCM water, with no outer waters. Each species' form was chosen by ωB97M-V, allowing for outer waters, and so needn't be its lowest without them, or in another method."], "members": [{"member": "q = 0", "note": "In [Ti(C₃H₃O₄)₂(OH)₂(H₂O)].", "B3LYP-D4": 1.941}, {"member": "q = −2", "note": "In [Ti(C₃H₂O₄)₂(OH)₂]²⁻.", "B3LYP-D4": 1.995}]}]}